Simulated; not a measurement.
{"series": "On β-ZrF₄(-111), one Zr atom takes one CH₃ after another", "what_changes": "their number", "about": "These values are gathered from the members' own records, and the series may have further members that aren't given here. A pair of members is compared in the methods that have both. The methods disagree on it if two put it in opposite orders, each by more than any stated margin, and it's otherwise too close to tell if one is within that margin. Signs are counted likewise. A percentage is null where the mean size is within the margin. Agreement between methods doesn't show that they're right.", "quantities": [{"quantity": "the energy to take up the last ligand from its acid, in eV", "methods_and_checks": ["A model of a step in thermal atomic layer etching. Materials and reagents are varied systematically, so this pair needn't be a known or workable etch. Each value is the energy of its equation's right side less the left, so a large positive one is a very unfavourable step. What isn't in square brackets is a gas. Each gas is the one written molecule, though some would condense or form dimers, as those of Al and Ga do strongly. Plane-wave PAW DFT, with no zero-point terms. Learned potentials proposed the structures, r²SCAN+rVV10 converged them, and any other method is a single point on those. RPBE has no dispersion term, so can put a state that dispersion binds, as it does a large adsorbed molecule, far too high. This sort missed our check against the temperatures at which chlorosilanes and TiCl₄ begin to etch fluoride powders, which tests only an order. Over 17 cases, the energy of an atom's whole removal from one flat face in r²SCAN+rVV10 put 28 of 38 like pairs (74%) in the measured order, where the mark was 75% and chance gives 50%. Those cases rest on seven slabs, and no other ligand or sort of surface was tested. With two or more ligands on the atom, one search alone can miss a far lower form. "], "members": [{"member": "1", "note": "[surface] + CH₄ → [Zr with 1 CH₃] + HF.", "r²SCAN+rVV10": 2.5, "HSE06-D3(BJ)": 2.38, "rev-vdW-DF2": 2.47, "RPBE": 2.54, "ωB97M-V": 2.45}, {"member": "2", "note": "[Zr with 1 CH₃] + CH₄ → [Zr with 2 CH₃] + HF. With 2 CH₃, a form with a ligand on a neighbouring atom may lie lower.", "r²SCAN+rVV10": 2.94, "HSE06-D3(BJ)": 2.65, "rev-vdW-DF2": 2.83, "RPBE": 2.86, "ωB97M-V": 2.93}, {"member": "3", "note": "[Zr with 2 CH₃] + CH₄ → [Zr with 3 CH₃] + HF. With 2 CH₃, a form with a ligand on a neighbouring atom may lie lower. With 3 CH₃, a form with a ligand on a neighbouring atom may lie lower. With 3 CH₃, a ligand is mainly bonded to a neighbouring Zr atom.", "r²SCAN+rVV10": 2.73, "HSE06-D3(BJ)": 2.64, "rev-vdW-DF2": 2.68, "RPBE": 2.87, "ωB97M-V": 2.69}, {"member": "4", "note": "[Zr with 3 CH₃] + CH₄ → [Zr with 4 CH₃] + HF. With 3 CH₃, a form with a ligand on a neighbouring atom may lie lower. With 3 CH₃, a ligand is mainly bonded to a neighbouring Zr atom. With 4 CH₃, a form with a ligand on a neighbouring atom may lie lower.", "r²SCAN+rVV10": 3.19, "HSE06-D3(BJ)": 3.03, "rev-vdW-DF2": 3.09, "ωB97M-V": 3.2}]}, {"quantity": "the energy for the atom to leave with its ligands, in eV", "methods_and_checks": ["A model of a step in thermal atomic layer etching. Materials and reagents are varied systematically, so this pair needn't be a known or workable etch. Each value is the energy of its equation's right side less the left, so a large positive one is a very unfavourable step. What isn't in square brackets is a gas. Each gas is the one written molecule, though some would condense or form dimers, as those of Al and Ga do strongly. Plane-wave PAW DFT, with no zero-point terms. Learned potentials proposed the structures, r²SCAN+rVV10 converged them, and any other method is a single point on those. RPBE has no dispersion term, so can put a state that dispersion binds, as it does a large adsorbed molecule, far too high. This sort missed our check against the temperatures at which chlorosilanes and TiCl₄ begin to etch fluoride powders, which tests only an order. Over 17 cases, the energy of an atom's whole removal from one flat face in r²SCAN+rVV10 put 28 of 38 like pairs (74%) in the measured order, where the mark was 75% and chance gives 50%. Those cases rest on seven slabs, and no other ligand or sort of surface was tested. With two or more ligands on the atom, one search alone can miss a far lower form. "], "members": [{"member": "1", "note": "[Zr with 1 CH₃] → [vacancy] + ZrF₃(CH₃).", "r²SCAN+rVV10": 2.63, "HSE06-D3(BJ)": 2.3, "rev-vdW-DF2": 1.89, "RPBE": 0.31, "ωB97M-V": 2.63}, {"member": "2", "note": "[Zr with 2 CH₃] → [vacancy] + ZrF₂(CH₃)₂. With 2 CH₃, a form with a ligand on a neighbouring atom may lie lower.", "r²SCAN+rVV10": 2.17, "HSE06-D3(BJ)": 2.01, "rev-vdW-DF2": 1.5, "RPBE": -0.13, "ωB97M-V": 2.13}, {"member": "3", "note": "[Zr with 3 CH₃] → [vacancy] + ZrF(CH₃)₃. With 3 CH₃, a form with a ligand on a neighbouring atom may lie lower. With 3 CH₃, a ligand is mainly bonded to a neighbouring Zr atom.", "r²SCAN+rVV10": 2.0, "HSE06-D3(BJ)": 1.81, "rev-vdW-DF2": 1.34, "RPBE": -0.49, "ωB97M-V": 1.96}, {"member": "4", "note": "[Zr with 4 CH₃] → [vacancy] + Zr(CH₃)₄. With 4 CH₃, a form with a ligand on a neighbouring atom may lie lower.", "r²SCAN+rVV10": 1.39, "HSE06-D3(BJ)": 1.23, "rev-vdW-DF2": 0.78, "ωB97M-V": 1.31}]}, {"quantity": "the energy of the whole removal from this site, in eV", "methods_and_checks": ["A model of a step in thermal atomic layer etching. Materials and reagents are varied systematically, so this pair needn't be a known or workable etch. Each value is the energy of its equation's right side less the left, so a large positive one is a very unfavourable step. What isn't in square brackets is a gas. Each gas is the one written molecule, though some would condense or form dimers, as those of Al and Ga do strongly. Plane-wave PAW DFT, with no zero-point terms. Learned potentials proposed the structures, r²SCAN+rVV10 converged them, and any other method is a single point on those. RPBE has no dispersion term, so can put a state that dispersion binds, as it does a large adsorbed molecule, far too high. This sort missed our check against the temperatures at which chlorosilanes and TiCl₄ begin to etch fluoride powders, which tests only an order. Over 17 cases, the energy of an atom's whole removal from one flat face in r²SCAN+rVV10 put 28 of 38 like pairs (74%) in the measured order, where the mark was 75% and chance gives 50%. Those cases rest on seven slabs, and no other ligand or sort of surface was tested. With two or more ligands on the atom, one search alone can miss a far lower form. "], "members": [{"member": "1", "note": "[surface] + CH₄ → [vacancy] + ZrF₃(CH₃) + HF.", "r²SCAN+rVV10": 5.13, "HSE06-D3(BJ)": 4.68, "rev-vdW-DF2": 4.35, "RPBE": 2.84, "ωB97M-V": 5.07}, {"member": "2", "note": "[surface] + 2 CH₄ → [vacancy] + ZrF₂(CH₃)₂ + 2 HF.", "r²SCAN+rVV10": 7.62, "HSE06-D3(BJ)": 7.04, "rev-vdW-DF2": 6.79, "RPBE": 5.27, "ωB97M-V": 7.51}, {"member": "3", "note": "[surface] + 3 CH₄ → [vacancy] + ZrF(CH₃)₃ + 3 HF.", "r²SCAN+rVV10": 10.18, "HSE06-D3(BJ)": 9.48, "rev-vdW-DF2": 9.31, "RPBE": 7.77, "ωB97M-V": 10.03}, {"member": "4", "note": "[surface] + 4 CH₄ → [vacancy] + Zr(CH₃)₄ + 4 HF.", "r²SCAN+rVV10": 12.75, "HSE06-D3(BJ)": 11.94, "rev-vdW-DF2": 11.84, "RPBE": 10.3, "ωB97M-V": 12.58}], "agreement": {"margin": 0.03, "all methods but RPBE": {"on_each_member's_sign": {"agree": 4, "disagree": 0}, "on_each_pair's_order": {"agree": 6, "disagree": 0}}, "all methods": {"on_each_member's_sign": {"agree": 4, "disagree": 0}, "on_each_pair's_order": {"agree": 6, "disagree": 0}}, "HSE06-D3(BJ) against r²SCAN+rVV10": {"on_each_member's_sign": {"agree": 4, "disagree": 0}, "on_each_pair's_order": {"agree": 6, "disagree": 0}, "mean_difference": -0.635, "mean_absolute_difference_as_percent_of_the_mean_size": 7.1, "mean_absolute_difference_in_changes_between_members_as_percent_of_their_mean_size": 4.7}, "rev-vdW-DF2 against r²SCAN+rVV10": {"on_each_member's_sign": {"agree": 4, "disagree": 0}, "on_each_pair's_order": {"agree": 6, "disagree": 0}, "mean_difference": -0.847, "mean_absolute_difference_as_percent_of_the_mean_size": 9.5, "mean_absolute_difference_in_changes_between_members_as_percent_of_their_mean_size": 1.7}, "ωB97M-V against r²SCAN+rVV10": {"on_each_member's_sign": {"agree": 4, "disagree": 0}, "on_each_pair's_order": {"agree": 6, "disagree": 0}, "mean_difference": -0.123, "mean_absolute_difference_as_percent_of_the_mean_size": 1.4, "mean_absolute_difference_in_changes_between_members_as_percent_of_their_mean_size": 1.5}, "RPBE against r²SCAN+rVV10": {"on_each_member's_sign": {"agree": 4, "disagree": 0}, "on_each_pair's_order": {"agree": 6, "disagree": 0}, "mean_difference": -2.38, "mean_absolute_difference_as_percent_of_the_mean_size": 26.6, "mean_absolute_difference_in_changes_between_members_as_percent_of_their_mean_size": 2.1}}}, {"quantity": "the energy of the whole removal from the bulk crystal, in eV", "methods_and_checks": ["A model of a step in thermal atomic layer etching. Materials and reagents are varied systematically, so this pair needn't be a known or workable etch. Each value is the energy of its equation's right side less the left, so a large positive one is a very unfavourable step. What isn't in square brackets is a gas. Each gas is the one written molecule, though some would condense or form dimers, as those of Al and Ga do strongly. Plane-wave PAW DFT, with no zero-point terms. Learned potentials proposed the structures, r²SCAN+rVV10 converged them, and any other method is a single point on those. RPBE has no dispersion term, so can put a state that dispersion binds, as it does a large adsorbed molecule, far too high. This sort missed our check against the temperatures at which chlorosilanes and TiCl₄ begin to etch fluoride powders, which tests only an order. Over 17 cases, the energy of an atom's whole removal from one flat face in r²SCAN+rVV10 put 28 of 38 like pairs (74%) in the measured order, where the mark was 75% and chance gives 50%. Those cases rest on seven slabs, and no other ligand or sort of surface was tested. With two or more ligands on the atom, one search alone can miss a far lower form. "], "members": [{"member": "1", "note": "[Zr's share of the crystal] + CH₄ → ZrF₃(CH₃) + HF.", "r²SCAN+rVV10": 4.98, "HSE06-D3(BJ)": 4.55, "rev-vdW-DF2": 4.22, "RPBE": 2.7, "ωB97M-V": 4.95}, {"member": "2", "note": "[Zr's share of the crystal] + 2 CH₄ → ZrF₂(CH₃)₂ + 2 HF.", "r²SCAN+rVV10": 7.46, "HSE06-D3(BJ)": 6.91, "rev-vdW-DF2": 6.66, "RPBE": 5.12, "ωB97M-V": 7.38}, {"member": "3", "note": "[Zr's share of the crystal] + 3 CH₄ → ZrF(CH₃)₃ + 3 HF.", "r²SCAN+rVV10": 10.03, "HSE06-D3(BJ)": 9.35, "rev-vdW-DF2": 9.18, "RPBE": 7.63, "ωB97M-V": 9.9}, {"member": "4", "note": "[Zr's share of the crystal] + 4 CH₄ → Zr(CH₃)₄ + 4 HF.", "r²SCAN+rVV10": 12.6, "HSE06-D3(BJ)": 11.81, "rev-vdW-DF2": 11.71, "RPBE": 10.15, "ωB97M-V": 12.45}], "agreement": {"margin": 0.03, "all methods but RPBE": {"on_each_member's_sign": {"agree": 4, "disagree": 0}, "on_each_pair's_order": {"agree": 6, "disagree": 0}}, "all methods": {"on_each_member's_sign": {"agree": 4, "disagree": 0}, "on_each_pair's_order": {"agree": 6, "disagree": 0}}, "HSE06-D3(BJ) against r²SCAN+rVV10": {"on_each_member's_sign": {"agree": 4, "disagree": 0}, "on_each_pair's_order": {"agree": 6, "disagree": 0}, "mean_difference": -0.612, "mean_absolute_difference_as_percent_of_the_mean_size": 7.0, "mean_absolute_difference_in_changes_between_members_as_percent_of_their_mean_size": 4.8}, "rev-vdW-DF2 against r²SCAN+rVV10": {"on_each_member's_sign": {"agree": 4, "disagree": 0}, "on_each_pair's_order": {"agree": 6, "disagree": 0}, "mean_difference": -0.825, "mean_absolute_difference_as_percent_of_the_mean_size": 9.4, "mean_absolute_difference_in_changes_between_members_as_percent_of_their_mean_size": 1.7}, "ωB97M-V against r²SCAN+rVV10": {"on_each_member's_sign": {"agree": 4, "disagree": 0}, "on_each_pair's_order": {"agree": 6, "disagree": 0}, "mean_difference": -0.0975, "mean_absolute_difference_as_percent_of_the_mean_size": 1.1, "mean_absolute_difference_in_changes_between_members_as_percent_of_their_mean_size": 1.6}, "RPBE against r²SCAN+rVV10": {"on_each_member's_sign": {"agree": 4, "disagree": 0}, "on_each_pair's_order": {"agree": 6, "disagree": 0}, "mean_difference": -2.37, "mean_absolute_difference_as_percent_of_the_mean_size": 27.0, "mean_absolute_difference_in_changes_between_members_as_percent_of_their_mean_size": 2.2}}}, {"quantity": "the energy to take up the last ligand from another reagent, in eV", "methods_and_checks": ["A model of a step in thermal atomic layer etching. Materials and reagents are varied systematically, so this pair needn't be a known or workable etch. Each value is the energy of its equation's right side less the left, so a large positive one is a very unfavourable step. What isn't in square brackets is a gas. Each gas is the one written molecule, though some would condense or form dimers, as those of Al and Ga do strongly. Plane-wave PAW DFT, with no zero-point terms. Learned potentials proposed the structures, r²SCAN+rVV10 converged them, and any other method is a single point on those. RPBE has no dispersion term, so can put a state that dispersion binds, as it does a large adsorbed molecule, far too high. This sort missed our check against the temperatures at which chlorosilanes and TiCl₄ begin to etch fluoride powders, which tests only an order. Over 17 cases, the energy of an atom's whole removal from one flat face in r²SCAN+rVV10 put 28 of 38 like pairs (74%) in the measured order, where the mark was 75% and chance gives 50%. Those cases rest on seven slabs, and no other ligand or sort of surface was tested. With two or more ligands on the atom, one search alone can miss a far lower form. "], "members": [{"member": "1", "note": "[surface] + Al(CH₃)₃ → [Zr with 1 CH₃] + AlF(CH₃)₂.", "r²SCAN+rVV10": 0.33, "HSE06-D3(BJ)": 0.34, "rev-vdW-DF2": 0.36, "RPBE": 0.48, "ωB97M-V": 0.33}, {"member": "2", "note": "[Zr with 1 CH₃] + Al(CH₃)₃ → [Zr with 2 CH₃] + AlF(CH₃)₂. With 2 CH₃, a form with a ligand on a neighbouring atom may lie lower.", "r²SCAN+rVV10": 0.77, "HSE06-D3(BJ)": 0.61, "rev-vdW-DF2": 0.73, "RPBE": 0.8, "ωB97M-V": 0.82}, {"member": "3", "note": "[Zr with 2 CH₃] + Al(CH₃)₃ → [Zr with 3 CH₃] + AlF(CH₃)₂. With 2 CH₃, a form with a ligand on a neighbouring atom may lie lower. With 3 CH₃, a form with a ligand on a neighbouring atom may lie lower. With 3 CH₃, a ligand is mainly bonded to a neighbouring Zr atom.", "r²SCAN+rVV10": 0.56, "HSE06-D3(BJ)": 0.6, "rev-vdW-DF2": 0.57, "RPBE": 0.81, "ωB97M-V": 0.57}, {"member": "4", "note": "[Zr with 3 CH₃] + Al(CH₃)₃ → [Zr with 4 CH₃] + AlF(CH₃)₂. With 3 CH₃, a form with a ligand on a neighbouring atom may lie lower. With 3 CH₃, a ligand is mainly bonded to a neighbouring Zr atom. With 4 CH₃, a form with a ligand on a neighbouring atom may lie lower.", "r²SCAN+rVV10": 1.02, "HSE06-D3(BJ)": 0.99, "rev-vdW-DF2": 0.99, "ωB97M-V": 1.08}]}, {"quantity": "the energy of the whole removal from this site by that reagent, in eV", "methods_and_checks": ["A model of a step in thermal atomic layer etching. Materials and reagents are varied systematically, so this pair needn't be a known or workable etch. Each value is the energy of its equation's right side less the left, so a large positive one is a very unfavourable step. What isn't in square brackets is a gas. Each gas is the one written molecule, though some would condense or form dimers, as those of Al and Ga do strongly. Plane-wave PAW DFT, with no zero-point terms. Learned potentials proposed the structures, r²SCAN+rVV10 converged them, and any other method is a single point on those. RPBE has no dispersion term, so can put a state that dispersion binds, as it does a large adsorbed molecule, far too high. This sort missed our check against the temperatures at which chlorosilanes and TiCl₄ begin to etch fluoride powders, which tests only an order. Over 17 cases, the energy of an atom's whole removal from one flat face in r²SCAN+rVV10 put 28 of 38 like pairs (74%) in the measured order, where the mark was 75% and chance gives 50%. Those cases rest on seven slabs, and no other ligand or sort of surface was tested. With two or more ligands on the atom, one search alone can miss a far lower form. "], "members": [{"member": "1", "note": "[surface] + Al(CH₃)₃ → [vacancy] + ZrF₃(CH₃) + AlF(CH₃)₂.", "r²SCAN+rVV10": 2.96, "HSE06-D3(BJ)": 2.64, "rev-vdW-DF2": 2.25, "RPBE": 0.78, "ωB97M-V": 2.96}, {"member": "2", "note": "[surface] + 2 Al(CH₃)₃ → [vacancy] + ZrF₂(CH₃)₂ + 2 AlF(CH₃)₂.", "r²SCAN+rVV10": 3.28, "HSE06-D3(BJ)": 2.96, "rev-vdW-DF2": 2.59, "RPBE": 1.15, "ωB97M-V": 3.28}, {"member": "3", "note": "[surface] + 3 Al(CH₃)₃ → [vacancy] + ZrF(CH₃)₃ + 3 AlF(CH₃)₂.", "r²SCAN+rVV10": 3.67, "HSE06-D3(BJ)": 3.37, "rev-vdW-DF2": 3.01, "RPBE": 1.59, "ωB97M-V": 3.68}, {"member": "4", "note": "[surface] + 4 Al(CH₃)₃ → [vacancy] + Zr(CH₃)₄ + 4 AlF(CH₃)₂.", "r²SCAN+rVV10": 4.07, "HSE06-D3(BJ)": 3.78, "rev-vdW-DF2": 3.43, "RPBE": 2.06, "ωB97M-V": 4.12}], "agreement": {"margin": 0.03, "all methods but RPBE": {"on_each_member's_sign": {"agree": 4, "disagree": 0}, "on_each_pair's_order": {"agree": 6, "disagree": 0}}, "all methods": {"on_each_member's_sign": {"agree": 4, "disagree": 0}, "on_each_pair's_order": {"agree": 6, "disagree": 0}}, "HSE06-D3(BJ) against r²SCAN+rVV10": {"on_each_member's_sign": {"agree": 4, "disagree": 0}, "on_each_pair's_order": {"agree": 6, "disagree": 0}, "mean_difference": -0.307, "mean_absolute_difference_as_percent_of_the_mean_size": 8.8, "mean_absolute_difference_in_changes_between_members_as_percent_of_their_mean_size": 3.0}, "rev-vdW-DF2 against r²SCAN+rVV10": {"on_each_member's_sign": {"agree": 4, "disagree": 0}, "on_each_pair's_order": {"agree": 6, "disagree": 0}, "mean_difference": -0.675, "mean_absolute_difference_as_percent_of_the_mean_size": 19.3, "mean_absolute_difference_in_changes_between_members_as_percent_of_their_mean_size": 6.5}, "ωB97M-V against r²SCAN+rVV10": {"on_each_member's_sign": {"agree": 4, "disagree": 0}, "on_each_pair's_order": {"agree": 6, "disagree": 0}, "mean_difference": 0.015, "mean_absolute_difference_as_percent_of_the_mean_size": 0.4, "mean_absolute_difference_in_changes_between_members_as_percent_of_their_mean_size": 4.3}, "RPBE against r²SCAN+rVV10": {"on_each_member's_sign": {"agree": 4, "disagree": 0}, "on_each_pair's_order": {"agree": 6, "disagree": 0}, "mean_difference": -2.1, "mean_absolute_difference_as_percent_of_the_mean_size": 60.1, "mean_absolute_difference_in_changes_between_members_as_percent_of_their_mean_size": 15.1}}}]}